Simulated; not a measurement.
{"formula": "Ac2CrTeO8", "space_group": "P-1", "property": "electric field gradients and quadrupole couplings", "method": {"name": "r²SCAN", "program": "dft", "known_error": "In our tests on 74 crystals, none a known magnet or with a U, 83 quadrupole couplings lay typically 10% from the measured ones, but small ones can be far off, and in four salts with nearly degenerate d orbitals Fe's Mössbauer splittings were mostly 1.6 to 3 times too large."}, "notes": ["The gradients are for atoms at rest. Vzz is the tensor's principal value of largest size. A coupling is the size of eQVzz/h, for the isotope's tabulated quadrupole moment Q (Stone, IAEA, INDC(NDS)-0833, 2021). A site's number counts its element's sites in the structure's order.", "Spin–orbit coupling is left out, which can move the gradients at and beside Te. In our tests it moved some heavy elements' by next to nothing, and Bi's in Bi₂Se₃ by over half.", "We haven't compared a gradient at Ac with measurement, so the known error doesn't cover it.", "The gradients are those of the magnetic state, whose order, uneven filling of the orbitals or slight distortion can give a site a gradient or an asymmetry that the structure's symmetry forbids. Where it makes a site's atoms differ, the largest is given. An NQR line leaves out the hyperfine field of that order, which would split it.", "The remaining notes are on the crystal's structure and ground state.", "r²SCAN can choose the wrong magnetic order, or give one to a crystal that really has none."], "caution": "Some of these results are doubtful; see the notes after them.", "values": {"sites": {"Cr": {"Vzz_1e21_V_per_m2": 8.19, "asymmetry": 0.35, "isotope": "53Cr", "quadrupole_coupling_size_MHz": 29.7, "highest_NQR_line_MHz": 15.2}, "Ac": {"Vzz_1e21_V_per_m2": -22.7, "asymmetry": 0.12}, "Te": {"Vzz_1e21_V_per_m2": 12.9, "asymmetry": 0.85}, "O1": {"Vzz_1e21_V_per_m2": 10.5, "asymmetry": 0.85, "Vzz_axis": "at 16° to its shortest bond (to Te)", "isotope": "17O", "quadrupole_coupling_size_MHz": 6.51, "highest_NQR_line_MHz": 1.76}, "O2": {"Vzz_1e21_V_per_m2": -3.42, "asymmetry": 0.33, "Vzz_axis": "at 89° to its shortest bond (to Cr)", "isotope": "17O", "quadrupole_coupling_size_MHz": 2.12, "highest_NQR_line_MHz": 0.621}, "O3": {"Vzz_1e21_V_per_m2": 9.63, "asymmetry": 0.76, "Vzz_axis": "at 16° to its shortest bond (to Te)", "isotope": "17O", "quadrupole_coupling_size_MHz": 5.96, "highest_NQR_line_MHz": 1.64}, "O4": {"Vzz_1e21_V_per_m2": 12.0, "asymmetry": 0.2, "Vzz_axis": "towards a neighbouring Te", "isotope": "17O", "quadrupole_coupling_size_MHz": 7.4, "highest_NQR_line_MHz": 2.2}}}, "structure": {"cell": {"a": 5.341, "b": 5.974, "c": 6.273, "alpha": 77.32, "beta": 68.25, "gamma": 76.88}, "sites": [["Cr", "1a", 0, 0, 0], ["Ac", "2i", 0.3673, 0.819, 0.3481], ["Te", "1c", 0, 0.5, 0], ["O", "2i", 0.2084, 0.6933, 0.0578], ["O", "2i", 0.2022, 0.0308, 0.686], ["O", "2i", 0.2227, 0.1932, 0.0598], ["O", "2i", 0.2374, 0.518, 0.6868]], "relaxed_in": "r²SCAN", "starting_structure": "a calculated one from the Alexandria database"}, "ground_state": {"method": "r²SCAN", "program": "dft", "energy_above_hull_meV_per_atom": 129, "magnetic_order": "antiferromagnetic"}, "notes_on_the_results": {"notes": ["By Löwdin's projections, O1's p orbital along the axis of Vzz holds 1.49 electrons, and the two across it 1.74 each on average; O3's p orbital along the axis of Vzz holds 1.51 electrons, and the two across it 1.73 each on average; O4's p orbital along the axis of Vzz holds 1.46 electrons, and the two across it 1.76 each on average. These counts move charge from anions to cations, so they compare only between sites with like neighbours, and to about 0.03 electron. In our tests such counts followed large changes of a gradient, but not always those of about 10%.", "Where the asymmetry is near 1, Vzz's sign and axis say little.", "The remaining notes are on the crystal's structure and ground state.", "Without a U, the gap in r²SCAN of a compound with moments on an open d shell can be several times too narrow."]}, "run_times": {"this_property": ["r²SCAN single point with electric field gradients (24 atoms, 126 k-points, spin-polarised): 54 s on 16 vCPUs (Intel Xeon).", "r²SCAN single point (24 atoms, 126 k-points, spin-polarised): 1.7 min on 16 vCPUs (Intel Xeon).", "Together these used 42 vCPU-minutes."]}}